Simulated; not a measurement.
{"formula": "NbSe3", "space_group": "Cmcm", "property": "relaxed structure and formation energy", "method": {"name": "r²SCAN+rVV10", "program": "dft", "known_error": "On layered crystals in our tests, it missed measured formation enthalpies by 0.08 eV per atom and volumes by 1.9% on average. Its competing phases and elements may have used any of our builds. Put on one zero, their energies agreed within 0.13 meV per atom in nine of ten, but about one magnetic run in fifty ended in another state."}, "notes": ["A learned potential took the relaxation's first steps, and DFT finished it. No distortion of lower symmetry was looked for, except any that an order of spins or orbitals brings, so the crystal may be unstable against one.", "The hull is built from a list of measured and predicted phases of these elements, in the same method. Most of those were relaxed by a learned potential and then loosely by DFT, which in a few left the potential's cell as it was.", "In our tests the cohesive energies of 22 transition metals missed by 0.4 eV per atom on average, and a compound carries its elements' errors in proportion.", "The states at the Fermi level are averaged over about 0.1 eV.", "A label such as Se1 counts that element's sites, in the structure's order.", "The formation energy is relative to bcc Nb and trigonal Se."], "values": {"formation_energy_eV_per_atom": -0.767, "energy_above_hull_meV_per_atom": 33, "cohesive_energy_eV_per_atom": 4.49, "band_gap_eV": 0.0, "states_at_fermi_level_per_eV_per_atom": 0.28, "unenhanced_sommerfeld_coefficient_mJ_per_K2_per_mol_of_atoms": 0.66, "density_g_per_cm3": 6.34, "volume_Å3_per_atom": 21.59, "magnetic_order": "none", "dimensions_of_bonding": 2, "is_polar": false, "nearest_neighbours_Å": {"Se–Se": 2.55, "Nb–Se": 2.65}, "neighbours": {"Nb": "8 Se (6 at 2.65 and 2 at 2.86 Å)", "Se1": "4 Nb (2 at 2.65 and 2 at 2.86 Å)", "Se2": "2 Se at 2.55 and 2.73 Å and 2 Nb at 2.65 Å"}, "shortest_distances_of_other_pairs_Å": {"Nb–Nb": 3.48}, "lowest_mixture_of_other_formulas": [{"formula": "Nb2Se9", "space_group": "P-1", "share_of_atoms": 0.55, "formation_energy_eV_per_atom": -0.589, "structure_is_from": "the Materials Project"}, {"formula": "NbSe2", "space_group": "P6_3/mmc", "share_of_atoms": 0.45, "formation_energy_eV_per_atom": -1.009, "structure_is_from": "the Materials Project"}], "energy_above_that_mixture_meV_per_atom": 10}, "measured": ["Measured on NbSe3 (P21/m): band gap 0 eV (a metal, no gap).", "Measured on NbSe3 (monoclinic, Pm): density 6.406 g/cm³.", "Measured on NbSe3 (P21/m): volume 21.30 Å³/atom (diffraction)."], "structure": {"cell": {"a": 5.287, "b": 18.77, "c": 3.48}, "sites": [["Nb", "4c", 0, 0.1679, 0.25], ["Se", "4c", 0, 0.7257, 0.25], ["Se", "8g", 0.2415, 0.9136, 0.25]], "relaxed_in": "r²SCAN+rVV10", "before_relaxation": {"source": "a calculated one from the Alexandria database", "space_group": "Cmcm", "cell": {"a": 5.394, "b": 19.235, "c": 3.495}, "sites": [["Nb", "4c", 0, 0.1685, 0.25], ["Se", "4c", 0, 0.7264, 0.25], ["Se", "8g", 0.2436, 0.9095, 0.25]]}}, "notes_on_the_results": {"notes": ["Through its 8 Se, Nb shares faces with 2 Nb, edges with 4 Nb, and corners with 2 Nb.", "The strongest bonds, judged by their lengths, form layers, and the shortest contact between those is Se–Se at 3.68 Å.", "The crystal lies 33 meV per atom above another structure of this formula, a measured one (COD 1009037) in space group P2_1/m. That structure has a formation energy of −0.801 eV per atom and 21.8 Å³ per atom, and is listed with 24 atoms in its primitive cell. On its own mesh of k-points, that structure's gap is zero in r²SCAN+rVV10.", "No lower state came from starting with parallel or opposed spins.", "Its electrons could fill whole bands, but these overlap the next by at least 1.85 eV."]}, "run_times": {"relaxation_and_ground_state": ["The learned potential PET-MAD, first guess at the structure, which DFT may not use (8 atoms): 9 s on 4 vCPUs (AMD EPYC).", "r²SCAN+rVV10 single point, 8 runs (8 atoms): from 9 s (192 k-points, light settings) to 22 s (192 k-points, spin-polarised, light settings) on 4 vCPUs (AMD EPYC), summing to 1.9 min.", "r²SCAN+rVV10 single point, 4 runs (16 atoms, spin-polarised, light settings): from 8 s (96 k-points) to 21 s (144 k-points) on 16 vCPUs (AMD EPYC), summing to 53 s.", "r²SCAN+rVV10 relaxation, 2 runs (8 atoms): 12 s (216 k-points, 8 steps) and 16 s (528 k-points, 6 steps) on 16 vCPUs (AMD EPYC).", "r²SCAN+rVV10 single point with band energies (8 atoms, 320 k-points, bands at 231 k-points): 9 s on 16 vCPUs (AMD EPYC).", "Together these used 32 vCPU-minutes."]}}